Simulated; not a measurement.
{"title": "Diffusion of Mg through NiAl, by Al vacancies", "series": ["Guests in NiAl, on the Al site", "Mg in intermetallic compounds, on a host atom's site"], "method": "Plane-wave PAW DFT in our DFT code, in a neutral periodic cell of the ideal crystal, of fixed size, at 0 K, with no zero-point energy or spin–orbit coupling. The learned potential PET-OMat-S 1.0 proposed starting structures, and gives none of the values. r²SCAN relaxed them with quicker settings: a 2×2×2 k-mesh, a smearing of 0.2 eV, coarser grids, larger cores for a host's late metals, and plane waves that fade out around 390 eV. r²SCAN's energies are single points at those structures, on a 6×6×6 mesh (interpolated from a coarser one) with that cutoff at 510 eV and a search for lower electronic and magnetic states, and are extrapolated from a smearing of 0.1 eV to none. PBEsol, RPBE and optB86b-vdW gave single points on the coarse mesh, with spin only where r²SCAN has moments and with those structures stretched to each one's own lattice, and take r²SCAN's correction for the mesh.", "search": "The potential found 10 forms and tried 60 paths between them. r²SCAN then made 17 relaxations, screened the saddles that could matter by single points, and made 3 climbing-image elastic bands, from bent starts. No saddle's vibrations were calculated. The search allows one vacancy, within 5.2 Å of the guest, and at most one host atom on a wrong site, so it leaves out clusters of vacancies. This is diffusion through the perfect lattice, while in a real film grain boundaries are often much faster.", "definitions": "The migration barrier is the highest saddle of the lowest path found on which the guest can travel without end, over the defect's lowest form. The pair has to travel as a whole, so the vacancy must also get round the guest, or leave it and come back. A binding energy is positive where the two attract. The activation energies are the highest saddle over the lone guest on its site, with and without the cost of making the vacancy, and hold at low temperature while few guests are paired. But where a vacancy costs less than the binding energy, most guests on these sites are paired in equilibrium, so the one with equilibrium vacancies counts from the pair, and equals the migration barrier. Clusters aren't allowed for. A guest that prefers another sort of site has to pay that difference too. A removed host atom goes to a reservoir at either of two limits. Each is where the host meets that pure element (face-centred cubic Ni; face-centred cubic Al) or, if that comes first, where the other element's vacancies cost nothing. Each method has its own limits, which are named as in r²SCAN. These are outer bounds, which ignore antisites, the host's other compounds and any that the guest would form. A relaxation volume is by how much the defect would swell a free crystal, and directions are on the conventional cell's three axes.", "known_errors": "Against measurements, the main method's activation energies with equilibrium vacancies, taken at a pure element's chemical potential or midway between the two and not at these records' narrower limits, were 51% off on average (2.25 eV, and at worst 101% too high, for Mo in MoSi₂) for 10 cases in TiC, ZrC, NbC, NiAl, MoSi₂, TiSi₂, CoSi₂ and TiN, and 9 were too high. That misses our mark for the values. The other functionals erred alike. The cell's size and the search's limits explain a part. The rest, which wasn't tested, is probably that real samples are off stoichiometry, and diffuse by clusters of defects or along boundaries. So diffusion in a real film may be many decades faster. The barrier wasn't checked apart from the other terms. In tests, a final mesh 1.6 times as dense moved 9 barriers by 0.01 eV on average (0.4% of their size, and 0.03 eV at most), and 21 vacancies' formation energies by 0.03 eV on average (1.4% of their size, and 0.13 eV at most). Cells of twice the size moved 14 barriers by 0.09 eV on average (3.0% of their size, and 0.39 eV at most), and 12 vacancies' formation energies by 0.07 eV on average (2.3% of their size, and 0.29 eV at most). VASP in our DFT code's place moved 7 barriers by 0.01 eV on average (0.3% of their size, and 0.02 eV at most), and 4 vacancies' formation energies by 0.01 eV on average (0.3% of their size, and 0.02 eV at most). The search can miss a lower path or form. Of 53 routes that a test searched again, twice as hard and with other potentials, 4 ended with a saddle or a resting form over 0.1 eV lower, and 2 with one that much higher, by up to 23% of the barrier. Binding energies are less sure in proportion. The denser mesh moved 7 of them by 0.03 eV on average (9% of their size, and 0.06 eV at most), and the larger cells moved 10 by 0.04 eV (10%, and 0.14 eV at most).", "doubts": ["Some of these results are doubtful; see the notes after them."], "host": {"name": "NiAl", "structure": "CsCl type", "space_group": "Pm-3m (221)", "r²SCAN lattice constants, Å": [2.864, 2.864, 2.864], "r²SCAN bulk modulus, GPa": 176, "supercell": "108 sites, at least 12.15 Å from their images", "formation energy, eV per atom": {"r²SCAN": -0.67, "PBEsol": -0.67, "RPBE": -0.64, "optB86b-vdW": -0.66}, "r²SCAN mean Bader charges, e": {"Ni": -1.94, "Al": 1.94}, "r²SCAN chemical potentials, in eV from the pure elements'": {"Ni-rich": {"Ni": 0.0, "Al": -1.35}, "Al-rich (where Ni vacancies cost nothing)": {"Ni": -1.06, "Al": -0.29}}}, "values": {"migration barrier, eV": {"r²SCAN": 2.15, "PBEsol": 2.07, "RPBE": 1.79, "optB86b-vdW": 1.87}, "vacancy's formation energy, eV": {"against pure Al": {"r²SCAN": 2.3, "PBEsol": 2.22, "RPBE": 2.09, "optB86b-vdW": 2.13}, "Ni-rich": {"r²SCAN": 0.96, "PBEsol": 0.88, "RPBE": 0.81, "optB86b-vdW": 0.82}, "Al-rich (where Ni vacancies cost nothing)": {"r²SCAN": 2.01, "PBEsol": 2.0, "RPBE": 1.86, "optB86b-vdW": 1.88}}, "activation energy with equilibrium vacancies, eV": {"Ni-rich": {"r²SCAN": 3.0, "PBEsol": 2.83, "RPBE": 2.5, "optB86b-vdW": 2.59}, "Al-rich (where Ni vacancies cost nothing)": {"r²SCAN": 4.05, "PBEsol": 3.95, "RPBE": 3.54, "optB86b-vdW": 3.65}}, "the lone vacancy": "It rebuilds itself, which gains 0.47 eV in r²SCAN with the quicker settings. Empty or shared site: Ni. An atom of Ni stands on a site of Al.", "binding energy of the lowest pair, eV": {"r²SCAN": 0.11, "PBEsol": 0.11, "RPBE": 0.1, "optB86b-vdW": 0.09}, "activation energy at a fixed concentration of vacancies, eV": {"r²SCAN": 2.04, "PBEsol": 1.96, "RPBE": 1.69, "optB86b-vdW": 1.77}, "the path's highest hop that moves the guest": {"in which": "the guest moves 2.7 Å", "its top over the lowest pair, eV": {"r²SCAN": 1.68, "PBEsol": 1.66, "RPBE": 1.41, "optB86b-vdW": 1.52}}, "directions": "That barrier is for travel in all three dimensions.", "agreement": "r²SCAN, PBEsol, RPBE and optB86b-vdW put the migration barrier from 1.79 to 2.15 eV, a spread of 17% of r²SCAN's value."}, "rates": {"about": "Each is log₁₀ of a rate in s⁻¹, as ν exp(−E/kT) with that functional's energy. ν is 6 THz, the frequency in a sine-shaped well of the limiting hop's r²SCAN height, length and mass. That leaves out the entropy and the number of equivalent hops, which can add two or more decades, and an error of 0.1 eV is 0.75 decades at 400 °C.", "one pair's passages over the highest saddle": {"100 °C": {"r²SCAN": -16.3, "PBEsol": -15.1, "RPBE": -11.4, "optB86b-vdW": -12.4}, "400 °C": {"r²SCAN": -3.3, "PBEsol": -2.7, "RPBE": -0.6, "optB86b-vdW": -1.2}, "800 °C": {"r²SCAN": 2.7, "PBEsol": 3.1, "RPBE": 4.4, "optB86b-vdW": 4.0}}}, "the lowest form, in r²SCAN": {"form": "The guest is on a site of Al, 0.11 Å from its centre. Empty or shared site: Ni (2.4 Å from the guest). An atom of Ni (4.7 Å from the guest) stands on a site of Al.", "guest's nearest atoms' distances, Å": {"Ni": [2.55, 2.55, 2.55, 2.56, 2.56, 2.56, 2.64], "Al": [2.8, 2.8, 2.8, 2.92, 2.92, 2.92]}, "guest's Bader charge, e": 1.59, "guest's Bader volume, Å³": 5.1, "guest's moment, μB": 0.0, "relaxation volume, Å³": -3.3, "atoms around the guest (x y z from it, Å)": "Ni -1.42 1.42 -1.56; Ni 1.56 1.42 1.42; Ni -1.42 -1.57 1.42; Ni 1.51 -1.51 1.40; Ni 1.52 1.40 -1.51; Ni -1.40 -1.52 -1.51; Ni 1.52 -1.52 -1.52; Al 0.06 -0.06 2.80; Al -2.80 -0.06 -0.06; Al 0.06 2.80 -0.06; Al 0.06 -0.06 -2.91; Al 0.06 -2.92 -0.06; Al 2.92 -0.06 -0.06"}, "the highest saddle, in r²SCAN": {"on a hop in which": "an atom of Al moves 2.8 Å", "that atom's nearest atoms' distances, Å": {"Ni": [2.27, 2.28, 2.29, 2.29]}, "guest's nearest atoms' distances, Å": {"Ni": [2.52, 2.52, 2.54, 2.54, 2.58, 2.58, 2.59, 2.59], "Al": [2.8, 2.87, 2.9, 2.91, 2.93, 3.06]}, "guest's Bader charge, e": 1.59, "guest's Bader volume, Å³": 4.9, "guest's moment, μB": 0.0, "relaxation volume, Å³": 3.3, "atoms around the guest (x y z from it, Å)": "Ni -1.39 1.49 -1.48; Ni -1.39 -1.49 -1.48; Ni -1.21 1.70 1.46; Ni -1.22 -1.70 1.46; Ni 1.54 -1.48 1.44; Ni 1.54 1.48 1.44; Ni 1.55 -1.45 -1.50; Ni 1.55 1.45 -1.50; Al 0.02 0.00 2.80; Al 0.06 0.00 -2.87; Al 0.11 -2.90 -0.07; Al 0.11 2.90 -0.07; Al 2.93 0.00 -0.02; Al -2.72 0.01 1.40"}, "path": {"about": "Energies here are r²SCAN's with the quicker settings, over form A, which is the lowest with the final ones. These hops can be repeated without end, and each round advances the guest by 1.65 Å along [1 -1 -1] on average.", "forms": {"A": {"energy, eV": 0.0, "form": "The guest is on a site of Al, 0.11 Å from its centre. Empty or shared site: Ni (2.4 Å from the guest). An atom of Ni (4.7 Å from the guest) stands on a site of Al."}, "B": {"energy, eV": 0.03, "form": "The guest is on a site of Al, 0.22 Å from its centre. Empty or shared site: Ni (2.3 Å from the guest). An atom of Ni (2.7 Å from the guest) stands on a site of Al."}, "C": {"energy, eV": 0.66, "form": "The guest is on a site of Al, 0.08 Å from its centre. Empty site: Al (2.8 Å from the guest)."}, "D": {"energy, eV": 0.59, "form": "The guest is on a site of Al, 0.01 Å from its centre. Empty site: Al (4.0 Å from the guest)."}}, "hops": [{"from": "B", "to": "C", "in which": "an atom of Ni moves 2.5 Å", "top, eV": 1.33}, {"from": "C", "to": "D", "in which": "an atom of Al moves 2.8 Å", "top, eV": 2.14}, {"from": "D", "to": "C", "in which": "an atom of Al moves 2.8 Å", "top, eV": 2.14}, {"from": "C", "to": "C", "in which": "the guest moves 2.7 Å", "top, eV": 1.67}, {"from": "C", "to": "B", "in which": "an atom of Ni moves 2.5 Å", "top, eV": 1.33}]}, "notes_on_the_results": {"doubts": ["A host atom's hop limits the path, and atoms can take wrong sites well under its top. Cycles with two host atoms on wrong sites weren't tried, so the barrier is an upper bound."]}, "run_times": ["r²SCAN relaxation of the perfect supercell, in our DFT code (108 atoms): 32 s on 16 vCPUs (AMD EPYC).", "r²SCAN single points at the full cutoff, on the fine mesh with a search for lower electronic states, and on the coarse mesh, in our DFT code, 6 runs (107 to 108 atoms): 1,017 to 3,966 s each on 16 vCPUs (AMD EPYC, AMD EPYC 9755, Intel Xeon).", "single points in PBEsol, RPBE, optB86b-vdW, in our DFT code, 4 runs (107 to 108 atoms): 93 to 493 s each on 8 vCPUs (AMD EPYC).", "relaxations of a reference crystal or molecule in each functional, in our DFT code, 8 runs (1 to 2 atoms): 6 to 23 s each on 8 vCPUs (AMD EPYC, Intel Xeon).", "a search for forms and paths with the learned potential PET-OMat-S 1.0, which only proposes structures (107 atoms): 565 s on 8 vCPUs (Intel Xeon).", "a stretch of the search for the lowest path, which is many r²SCAN relaxations and elastic bands, in our DFT code (107 atoms): 1,835 s on 16 vCPUs (Intel Xeon).", "r²SCAN single points at the full cutoff, on the fine mesh with a search for lower electronic states, and on the coarse mesh, in our DFT code (107 atoms): 549 s on 32 vCPUs (AMD EPYC).", "a search for single sites' forms with the learned potential PET-OMat-S 1.0, which only proposes structures, 2 runs (107 to 108 atoms): 39 to 195 s each on 4 vCPUs (AMD EPYC, Intel Xeon).", "r²SCAN relaxations of one site, in our DFT code, 2 runs (107 to 108 atoms): 37 to 54 s each on 8 vCPUs (AMD EPYC)."]}